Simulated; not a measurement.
{"formula": "NiIn2GeO6", "space_group": "R3", "property": "phonon spectrum", "method": {"name": "harmonic phonons by finite displacements in r²SCAN+U", "program": "The DFT code for the forces and phonopy 4.13 for the interpolation, with our own scripts for the force constants and sums", "known_error": "In our tests of r²SCAN on magnetic insulators, mostly with a U, the highest optical frequency at Γ, without any longitudinal shift, was typically 1% from the measured one and at worst 35% (17 crystals), and the entropy, which lacks the spins' part, up to 22% too low (4)."}, "notes": ["The force constants are from frozen waves at 4 distinct wavevectors, on a superlattice that is at least 10 Å across.", "The LO–TO splitting is from Born charges and ε∞ found by perturbation theory with PBEsol+U, on the crystal as relaxed in PBEsol+U, with a U of 6.2 eV on Ni, so the longitudinal modes and the highest frequency are less sure than the rest.", "The optical frequencies at Γ are without the shift of the longitudinal modes.", "The sums over the modes are given whether or not the crystal survives to each temperature, and leave out anharmonicity, thermal expansion and the spins' part.", "An instability between the calculated wavevectors could be missed, as could a weak one to a uniform strain.", "The Debye temperature is that of a Debye spectrum with the same mean frequency, and can lie far from the usual one, which rests on the sound waves.", "The dispersion's lines are in the reciprocal axes of the conventional cell, and run from Γ up to the wave that doubles the primitive cell. A point with * is interpolated, which is least sure for the lowest branches, and can make a real mode imaginary. At ζ = 0 the longitudinal modes have their shift for that direction.", "Wavevectors q are in the reciprocal axes of the conventional cell.", "The remaining notes are on the crystal's structure and ground state.", "In our tests on oxides of divalent Mn or Ni, the gap in r²SCAN with a U was mostly too narrow, by up to 1.8 eV.", "r²SCAN+U can choose the wrong magnetic order, or give one to a crystal that really has none."], "structure": {"cell": {"a": 5.249, "c": 13.786}, "sites": [["Ni", "3a", 0, 0, 0], ["In", "3a", 0, 0, 0.2161], ["In", "3a", 0, 0, 0.7192], ["Ge", "3a", 0, 0, 0.506], ["O", "9b", 0.0277, 0.7292, 0.5972], ["O", "9b", 0.0493, 0.3364, 0.1039]], "relaxed_in": "r²SCAN+U (U = 2.4 eV on Ni)", "starting_structure": "a calculated one from the Alexandria database"}, "values": {"has_imaginary_modes": false, "highest_frequency_cm-1": 677, "optical_frequencies_at_gamma_cm-1": [139, 183, 183, 186, 215, 215, 252, 268, 268, 296, 296, 343, 343, 347, 416, 416, 434, 461, 461, 474, 526, 541, 541, 615, 633, 633, 663], "highest_longitudinal_frequency_at_gamma_cm-1": 671, "frequencies_at_zone_boundary_cm-1": {"q = (0, 1/2, 1)": [96, 116, 122, 129, 136, 176, 191, 193, 201, 240, 271, 279, 302, 325, 354, 364, 387, 395, 425, 451, 485, 492, 520, 530, 557, 586, 598, 630, 647, 667], "q = (1/2, 0, 1/2)": [102, 105, 108, 124, 143, 151, 217, 219, 230, 244, 248, 273, 286, 313, 345, 360, 395, 409, 435, 438, 466, 472, 501, 530, 550, 583, 630, 642, 645, 668], "q = (0, 0, 3/2)": [105, 105, 122, 123, 123, 141, 208, 235, 235, 241, 263, 263, 316, 316, 351, 351, 401, 435, 435, 437, 447, 447, 524, 570, 570, 608, 608, 608, 632, 677]}, "dispersion_cm-1": {"(ζ, 0, 0)": {"ζ = 0": [0, 0, 0, 139, 183, 183, 186, 215, 216, 252, 268, 274, 296, 298, 343, 347, 361, 416, 428, 434, 461, 474, 526, 535, 541, 615, 622, 633, 648, 663], "ζ = 3/4*": [89, 94, 121, 141, 144, 155, 193, 207, 227, 250, 268, 271, 302, 318, 344, 366, 389, 401, 431, 454, 465, 485, 505, 543, 558, 586, 617, 627, 643, 671], "ζ = 3/2": [96, 116, 122, 129, 136, 176, 191, 193, 201, 240, 271, 279, 302, 325, 354, 364, 387, 395, 425, 451, 485, 492, 520, 530, 557, 586, 598, 630, 647, 667]}, "(ζ, ζ, 0)": {"ζ = 0": [0, 0, 0, 139, 183, 183, 186, 215, 216, 252, 268, 274, 296, 298, 343, 347, 361, 416, 428, 434, 461, 474, 526, 535, 541, 615, 622, 633, 648, 663], "ζ = 1/3*": [103, 110, 118, 126, 141, 148, 189, 205, 231, 255, 262, 273, 294, 311, 352, 368, 386, 402, 435, 455, 469, 482, 509, 525, 545, 585, 622, 634, 647, 669], "ζ = 1/2": [96, 116, 122, 129, 136, 176, 191, 193, 201, 240, 271, 279, 302, 325, 354, 364, 387, 395, 425, 451, 485, 492, 520, 530, 557, 586, 598, 630, 647, 667]}, "(0, 0, ζ)": {"ζ = 0": [0, 0, 0, 139, 183, 183, 190, 215, 215, 268, 268, 288, 296, 296, 343, 343, 414, 416, 416, 435, 461, 461, 505, 541, 541, 614, 620, 633, 633, 671], "ζ = 3/4*": [61, 64, 100, 137, 156, 159, 187, 223, 227, 265, 266, 271, 299, 315, 336, 355, 407, 421, 423, 437, 458, 464, 515, 549, 552, 611, 623, 624, 626, 674], "ζ = 3/2": [105, 105, 122, 123, 123, 141, 208, 235, 235, 241, 263, 263, 316, 316, 351, 351, 401, 435, 435, 437, 447, 447, 524, 570, 570, 608, 608, 608, 632, 677]}}, "density_of_states": {"bin_width_cm-1": 40, "percent_of_modes": [0, 1, 7, 10, 5, 7, 9, 7, 4, 7, 6, 8, 5, 6, 3, 7, 6]}, "mean_frequency_cm-1": 361, "mean_frequency_by_element_cm-1": {"Ni": 217, "In": 175, "Ge": 273, "O": 462}, "debye_temperature_of_the_mean_frequency_K": 693, "widest_gap_cm-1": 11, "branch_groups": [{"branches": 14, "range_cm-1": [0, 325], "kinetic_energy_percent": {"In": 40, "O": 24, "Ni": 20, "Ge": 16}}, {"branches": 11, "range_cm-1": [336, 572], "kinetic_energy_percent": {"O": 90}}, {"branches": 4, "range_cm-1": [580, 653], "kinetic_energy_percent": {"O": 96}}, {"branches": 1, "range_cm-1": [663, 677], "kinetic_energy_percent": {"O": 96}}], "zero_point_energy_meV_per_atom": 67.2, "vibrational_free_energy_meV_per_atom": {"50 K": 67, "100 K": 66, "200 K": 58, "298 K": 43, "600 K": -40, "1000 K": -205}, "vibrational_entropy_J_per_K_mol_atoms": {"50 K": 0.9, "100 K": 4.0, "200 K": 11.5, "298 K": 18.3, "600 K": 33.3, "1000 K": 45.4}, "isochoric_heat_capacity_J_per_K_mol_atoms": {"50 K": 2.3, "100 K": 7.1, "200 K": 14.8, "298 K": 19.0, "600 K": 23.1, "1000 K": 24.3}, "isochoric_specific_heat_at_298_K_J_per_g_K": 0.416, "mean_on_site_force_constant_N_per_m": {"Ni": 184, "In": 275, "Ge": 387, "O": 219}, "rms_displacement_along_one_axis_at_298_K_Å": {"Ni": 0.066, "In": 0.063, "Ge": 0.057, "O": 0.07}, "rms_displacement_along_one_axis_at_0_K_Å": {"Ni": 0.039, "In": 0.032, "Ge": 0.033, "O": 0.052}, "rms_displacement_by_axis_at_298_K_Å": {"Ni": {"c": 0.071, "perpendicular to c": 0.063}, "In": {"c": 0.069, "perpendicular to c": 0.06}, "Ge": {"c": 0.06, "perpendicular to c": 0.056}, "O": {"c": 0.075, "perpendicular to c": 0.068}}}, "ground_state": {"method": "r²SCAN+U", "program": "dft", "energy_above_hull_meV_per_atom": 51, "magnetic_order": "antiferromagnetic"}, "notes_on_the_results": {"notes": ["The zone's boundary is listed only where a wave doubles the cell. The softest mode there has 76% of its kinetic energy on In and 10% on O. In moves furthest.", "The forces are those of its calculated antiferromagnetic order at 0 K."]}, "run_times": {"this_property": ["r²SCAN+U single point, 93 runs (spin-polarised): from 9 s (20 atoms, 108 k-points) to 1.8 min (40 atoms, 54 k-points) on 16 vCPUs, summing to 71 min.", "PBEsol+U single point (20 atoms, 49 k-points, spin-polarised): 16 s on 4 vCPUs (Intel Xeon).", "PBEsol+U single point (20 atoms, 196 k-points, spin-polarised): 19 s on 16 vCPUs (Intel Xeon).", "PBEsol+U relaxation (20 atoms, 49 k-points, spin-polarised, 5 steps): 5 s on 16 vCPUs (AMD EPYC).", "PBEsol+U single point with band energies, 2 runs (20 atoms, 196 k-points, spin-polarised): 17 s (bands at 13 k-points) and 29 s (bands at 46 k-points) on 16 vCPUs (Intel Xeon).", "PBEsol+U DFPT permittivity and Born charges with their ground state (20 atoms, 75 k-points, further k-points of its own for the field's response, spin-polarised): 2.1 min on 16 vCPUs (Intel Xeon).", "phonopy, phonon spectrum and thermal properties from given force constants (10 atoms): 5 s on 4 vCPUs (AMD EPYC).", "phonopy, phonon density of states from given force constants (10 atoms): 3 s on 4 vCPUs (AMD EPYC).", "phonopy, phonon dispersion from given force constants (10 atoms): 2 s on 4 vCPUs (AMD EPYC).", "Together these used 20 vCPU-hours."]}}